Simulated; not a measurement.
{"formula": "K4Na2Si6O15", "space_group": "C2/c", "property": "Bader charges", "method": {"name": "r²SCAN, with Bader's analysis of the density", "program": "our DFT code", "known_error": "In our tests on over 100 crystals, our DFT code's and VASP's mean charges of an element differed by 0.01 e in the median, and by about 0.3 e at most, in perchlorates, where our DFT code's match a calculation with all the electrons."}, "notes": ["Sites are numbered by element in the order of the structure's list, and are given only where an element's atoms differ by 0.05 e or more.", "A Bader charge is not an oxidation state: in a salt it's usually smaller, and in an alloy it also counts how the atoms share the space.", "Our own script averages the atoms' charges, and gives any maximum of the density on a bond between two like atoms of a non-metal or metalloid to those atoms.", "The remaining notes are on the crystal's structure and ground state.", "The gap in r²SCAN is typically 20 to 30% too narrow, by our tests."], "structure": {"cell": {"a": 19.759, "b": 7.329, "c": 12.685, "beta": 117.91}, "sites": [["K", "8f", 0.0634, 0.1257, 0.1686], ["K", "8f", 0.2479, 0.3167, 0.1634], ["Na", "8f", 0.0813, 0.4121, 0.5904], ["Si", "8f", 0.0665, 0.2463, 0.887], ["Si", "8f", 0.1507, 0.1076, 0.5007], ["Si", "8f", 0.1746, 0.4531, 0.3856], ["O", "4e", 0, 0.7249, 0.25], ["O", "8f", 0.0422, 0.3157, 0.9815], ["O", "8f", 0.0867, 0.0254, 0.8961], ["O", "8f", 0.1321, 0.3089, 0.435], ["O", "8f", 0.1441, 0.1144, 0.6194], ["O", "8f", 0.1457, 0.3434, 0.9021], ["O", "8f", 0.1596, 0.4164, 0.2545], ["O", "8f", 0.234, 0.04, 0.5144]], "relaxed_in": "r²SCAN", "starting_structure": "a measured one from the Crystallography Open Database"}, "values": {"mean_charges_e": {"K": 0.87, "Na": 0.89, "Si": 3.32, "O": -1.68}, "charges_of_unlike_sites_e": {"O1": -1.71, "O2": -1.65, "O3": -1.7, "O4": -1.71, "O5": -1.64, "O6": -1.7, "O7": -1.64, "O8": -1.7}, "mean_basin_volumes_Å3": {"K": 20.8, "Na": 9.1, "Si": 2.8, "O": 18.6}}, "ground_state": {"method": "r²SCAN", "program": "our DFT code", "energy_above_hull_meV_per_atom": 4, "magnetic_order": "none"}, "notes_on_the_results": {"notes": ["The basins leave out 2% of the cell, where the density is under 0.001 electrons per bohr³."]}, "run_times": {"this_property": ["Our DFT code, r²SCAN single point with Bader charges (54 atoms, 60 k-points): 32 s on 16 vCPUs (AMD EPYC)."]}}